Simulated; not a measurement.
{"formula": "RbAuBr2Cl", "space_group": "I4/mmm", "property": "orbital make-up of the electronic states", "method": {"name": "r²SCAN+rVV10, with Löwdin's projections of the states", "program": "our DFT code", "known_error": "In our tests on 61 crystals, our DFT code and VASP agreed within 0.05 eV on a centre and 1 point on a share nine times in ten, but another choice of orbitals often changes a share by 10 to 60% of itself, and typically moves a centre by 0.1 eV, or by 0.3 for an early metal's d and 0.7 for a metal's p."}, "notes": ["Our DFT code projects the states on free atoms' orbitals, made orthogonal by Löwdin's method, and our own script averages over energy, so counts and shares are approximate.", "A shell's centre is the mean energy of the middle 80% of its filled states, over all its element's atoms, and its marks are the means around their 10% and 90% points. Its count includes its share of the bonds, so a formally empty shell has one too.", "Energies are from the valence-band top, and states are counted down to −12 eV, or −17 for Rb 4p, Br 4p and Cl 3p. A shell may have gaps between its marks, so its centre is a mean and needn't be a level. Weight in a distant band can pull a mark far out, and the centre too.", "The shares of the highest filled and the lowest empty state are means over any states that are degenerate with them. Those within 0.3 eV can differ, since a flatter band nearby can outweigh that state.", "The rest of the states lies in shells that aren't named, such as most elements' outer s, or in no orbital, as between the atoms. Most metals' empty p shells aren't projected on, so their neighbours' counts and shares take in part of that weight.", "These states are calculated without spin–orbit coupling, which would split Au 5d, Br 4p and Rb 4p."], "caution": "The crystal's structure or ground state is in some doubt; see the notes after the results.", "values": {"filled_shells": {"Rb 4p": {"electrons_per_atom": 6.0, "centre_eV": -10.46, "lower_mark_eV": -10.5, "upper_mark_eV": -10.4}, "Au 5d": {"electrons_per_atom": 9.4, "centre_eV": -3.65, "lower_mark_eV": -5.7, "upper_mark_eV": -1.5}, "Br 4p": {"electrons_per_atom": 5.4, "centre_eV": -2.64, "lower_mark_eV": -5.3, "upper_mark_eV": -1.4}, "Cl 3p": {"electrons_per_atom": 5.6, "centre_eV": -2.81, "lower_mark_eV": -5.2, "upper_mark_eV": -1.4}}, "shares_within_0.3_eV_of_the_valence_band_top_percent": {"Au 5d": 33, "Br 4p": 30, "Cl 3p": 17, "the rest": 20}, "shares_within_0.3_eV_of_the_conduction_band_bottom_percent": {"Br 4p": 57, "Au 5d": 32, "Cl 3p": 5, "the rest": 5}, "shares_of_the_highest_filled_state_percent": {"Au 5d": 34, "Br 4p": 29, "Cl 3p": 19, "the rest": 19}, "shares_of_the_lowest_empty_state_percent": {"Br 4p": 61, "Au 5d": 31, "Cl 3p": 3, "the rest": 5}}, "structure": {"cell": {"a": 7.596, "c": 10.71}, "sites": [["Rb", "4d", 0, 0.5, 0.25], ["Au", "2a", 0, 0, 0], ["Au", "2b", 0, 0, 0.5], ["Br", "8h", 0.2318, 0.2318, 0], ["Cl", "4e", 0, 0, 0.2836]], "relaxed_in": "r²SCAN+rVV10", "starting_structure": "a calculated one from the Open Quantum Materials Database"}, "ground_state": {"method": "r²SCAN+rVV10", "program": "our DFT code", "energy_above_hull_meV_per_atom": 0, "magnetic_order": "none"}, "notes_on_the_results": {"notes": ["The highest energy at which Rb 4p holds most of the states is −10.44 eV, and the next band begins 3.85 eV above that.", "The remaining notes are on the crystal's structure and ground state.", "In r²SCAN+rVV10, a gap as narrow as this crystal's is often half the real one, or less."]}, "run_times": {"this_property": ["Our DFT code, r²SCAN+rVV10 single point with density of states (10 atoms, 6×6×6 k-mesh, 11×11×11 k-mesh for the density of states): 25 s on 16 vCPUs (Intel Xeon)."]}}